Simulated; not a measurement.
{"formula": "CoAs3", "space_group": "Im-3", "property": "the optical frequencies, with the atoms that move in each", "method": {"name": "lattice dynamics at Γ, starting from the crystal as relaxed in revPBE", "program": "our DFT code", "run_in": "revPBE", "as_run": ["Our DFT code calculated the vibrations at Γ by perturbation theory in revPBE, for the relaxed crystal."], "in_general": "The harmonic frequencies at the zone centre of the primitive cell are calculated in the ground state's own method and magnetic order, for a metal or an insulator. They leave out the longitudinal shift, anharmonicity and the rest of the zone, so they can't show that a crystal is stable. Against 15 or more crystals' measurements, r²SCAN's and HSE06's highest frequency was typically 2 or 3% off, more if soft. Our DFT code gives the force constants, or VASP the forces on displaced atoms, from which our own scripts take them. The scripts impose the crystal's symmetry and the acoustic sum rule, and find the modes."}, "notes": ["Our DFT code calculated the vibrations at Γ by perturbation theory in revPBE, for the relaxed crystal."], "values": {"lowest_optical_vibration_at_Γ_in_cm⁻¹": 114, "highest_vibration_at_Γ_without_the_longitudinal_shift_in_cm⁻¹": 300}, "structure": {"cell": {"a": 8.307}, "sites": [["Co", "8c", 0.25, 0.25, 0.25], ["As", "24g", 0, 0.1515, 0.3417]], "relaxed_in": "revPBE", "starting_structure": "a measured one from the Crystallography Open Database"}, "notes_on_the_results": {"notes": ["Optical vibrations at Γ in cm⁻¹, each with the element that has the largest share of its kinetic energy: 114 (×3, 98% As), 120 (×3, 100% As), 154 (64% As), 155 (×3, 86% As), 159 (×3, 100% As), 174 (×2, 62% As), 185 (×2, 100% As), 195 (×3, 89% As), 202 (100% As), 204 (×3, 100% As), 228 (×3, 65% As), 239 (×3, 100% As), 241 (100% As), 248 (×2, 100% As), 271 (×3, 78% Co), 279 (64% Co), 287 (×3, 63% Co), 292 (×2, 62% Co), 300 (×3, 75% Co).", "Each element's frequency in cm⁻¹, if one of its atoms moved in every primitive cell, all in step, with the other atoms held, as a root mean square over sites and directions: Co 257 and As 194. The root mean square of all the frequencies at Γ, with the three acoustic ones as zero, is 212 cm⁻¹."]}, "run_times": {"this_calculation": ["Our DFT code, revPBE DFPT Γ-point phonons with their ground state (16 atoms, 7×7×7 k-mesh): 16 min on 16 vCPUs (AMD EPYC)."]}}